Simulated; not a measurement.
{"formula": "Na4ScSbO6", "space_group": "C2", "property": "Mössbauer parameters", "of": {"nucleus": "121Sb"}, "method": {"name": "r²SCAN", "program": "dft", "known_error": "In our tests its isomer shifts missed 16 measured ones by 0.5 mm/s on average, and its quadrupole couplings missed 83 measured ones of various elements, three of them Sb's, by 10% in the median."}, "notes": ["The parameters are for atoms at rest. Velocities are for the γ ray of 37.13 keV. The coupling is eQVzz, for the ground level's tabulated quadrupole moment Q of −543 mb (Stone, IAEA, INDC(NDS)-0833, 2021).", "The isomer shift is against InSb, from the density at the nucleus by a straight line that is fitted to the measured shifts of 16 sites. In our tests that line put InSb itself at +0.47 mm/s, and not at zero. How well it ranks similar crystals hasn't been tested.", "Spin–orbit coupling is left out, which can move the gradients at and beside Sb. In our tests it moved some heavy elements' by next to nothing, and Bi's in Bi₂Se₃ by over half.", "The remaining notes are on the crystal's structure and ground state.", "The gap in r²SCAN is typically 20 to 30% too narrow, by our tests."], "structure": {"cell": {"a": 5.516, "b": 9.53, "c": 5.729, "beta": 109.2}, "sites": [["Na", "2a", 0, 0, 0], ["Na", "2a", 0, 0.3165, 0], ["Na", "2a", 0, 0.657, 0], ["Na", "2b", 0, 0.1584, 0.5], ["Sc", "2b", 0, 0.8258, 0.5], ["Sb", "2b", 0, 0.491, 0.5], ["O", "4c", 0.2008, 0.6503, 0.7102], ["O", "4c", 0.2313, 0.4771, 0.2928], ["O", "4c", 0.2444, 0.3474, 0.7105]], "relaxed_in": "r²SCAN", "starting_structure": "a guess, made by putting other elements into another crystal's structure, and relaxing or resizing it with learned potentials"}, "values": {"sites": {"Sb": {"isomer_shift_mm_per_s": 7.66, "quadrupole_coupling_mm_per_s": 0.66, "Vzz_1e21_V_per_m2": -1.5, "asymmetry": 0.53, "Vzz_axis": "at 18° to its shortest bond (to O)"}}}, "ground_state": {"method": "r²SCAN", "program": "dft", "energy_above_hull_meV_per_atom": 0, "magnetic_order": "none"}, "notes_on_the_results": {"notes": ["By Löwdin's projections, Sb's valence shell holds 1.01 s and 1.85 p electrons, of which the p orbital along the axis of Vzz holds 0.62 electrons, and the two across it 0.62 each on average. These counts move charge from anions to cations, so they compare only between sites with like neighbours, and to about 0.03 electron. In our tests an imbalance of under 0.2 electron followed the gradient poorly. In a few test crystals an s electron was worth about −19 mm/s of shift, and a p electron +1."]}, "run_times": {"this_property": ["r²SCAN single point with electric field gradients (12 atoms, 256 k-points): 47 s on 4 vCPUs (Intel Xeon).", "r²SCAN single point (12 atoms, 256 k-points): 53 s on 4 vCPUs (Intel Xeon).", "Together these used 6.7 vCPU-minutes."]}}